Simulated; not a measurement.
{"formula": "CoAs", "space_group": "Pnma", "property": "phonon-limited electrical resistivity", "method": {"name": "An attempt at harmonic phonons and their coupling to each spin's electrons by linear response in PBEsol, without spin–orbit coupling", "program": "dft", "known_error": "It leaves out magnons and disorder of the spins, and in our tests it gave 0.24 to 0.79 times the measured resistivities of seven magnets that are ordered at 300 K, and Fe's current a polarisation of 21%, against 77% measured in a film (arXiv:2412.20531)."}, "notes": ["It's in PBEsol since we don't run r²SCAN's linear response on magnets.", "The remaining notes are on the crystal's structure and ground state.", "r²SCAN puts the magnetic metals Cr, Fe and Co too low in energy beside many of their compounds, so one that has been made can seem unstable, most of all where that element is among its competing phases.", "r²SCAN can give a metal moments that are too large, or that the real one lacks, and can choose the wrong order."], "values": {"resistivity_300K_microohm_cm": null}, "structure": {"cell": {"a": 5.218, "b": 3.455, "c": 5.86}, "sites": [["Co", "4c", -0.0013, 0.25, 0.2054], ["As", "4c", 0.2034, 0.25, 0.5855]], "relaxed_in": "r²SCAN", "starting_structure": "a measured one from the Crystallography Open Database"}, "ground_state": {"method": "r²SCAN", "program": "dft", "energy_above_hull_meV_per_atom": 17, "magnetic_order": "ferromagnetic"}, "notes_on_the_results": {"notes": ["No value is given. PBEsol loses its moments, so the response would be of another state than the ground state's. Either state may be the real one."]}, "run_times": {"this_property": ["PBEsol single point, 3 runs (8 atoms): from 6 s (90 k-points, spin-polarised) to 26 s (840 k-points, spin-polarised) on 4 vCPUs (AMD EPYC), summing to 47 s.", "PBEsol relaxation (8 atoms, 400 k-points, spin-polarised, 7 steps): 13 s on 16 vCPUs (AMD EPYC).", "Together these used 6.6 vCPU-minutes."]}}